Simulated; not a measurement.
{"formula": "La2MnRu2", "space_group": "Immm", "property": "orbital make-up of the electronic states", "method": {"name": "r²SCAN, with Löwdin's projections of the states", "program": "our DFT code", "known_error": "In our tests on 61 crystals, our DFT code and VASP agreed within 0.05 eV on a centre and 1 point on a share nine times in ten, but another choice of orbitals often changes a share by 10 to 60% of itself, and typically moves a centre by 0.1 eV, or by 0.3 for an early metal's d and 0.7 for a metal's p."}, "notes": ["Our DFT code projects the states on free atoms' orbitals, made orthogonal by Löwdin's method, and our own script averages over energy, so counts and shares are approximate.", "A shell's centre is the mean energy of the middle 80% of its filled states, over all its element's atoms, and its marks are the means around their 10% and 90% points. Its count includes its share of the bonds, so a formally empty shell has one too.", "Energies are from the Fermi level, and states are counted down to −12 eV, or −17 for La 5d. A shell may have gaps between its marks, so its centre is a mean and needn't be a level. Weight in a distant band can pull a mark far out, and the centre too.", "Densities of states are of both spins, and are converged to about 5%, except beside narrow peaks and in dips. Those at the Fermi level are averaged over about 0.1 eV, so beside a steep edge they take in its tail.", "The rest of the states lies in shells that aren't named, such as most elements' outer s, or in no orbital, as between the atoms. Most metals' empty p shells aren't projected on, so their neighbours' counts and shares take in part of that weight.", "The d shell of La is wide enough to take in part of the neighbours' states, so its weight in the filled states and at the Fermi level can be too high.", "The f shell of La is empty in the free atom, so its count is mixed in from other states, and its weight in the filled states and at the Fermi level depends much on the projection.", "The remaining notes are on the crystal's structure and ground state.", "A non-collinear magnetic order, of which none was calculated, may be lower.", "r²SCAN can give a metal moments that are too large, or that the real one lacks, and can choose the wrong order."], "values": {"filled_shells": {"La 5d": {"electrons_per_atom": 2.2, "centre_eV": -2.16, "lower_mark_eV": -3.9, "upper_mark_eV": -0.6}, "La 4f": {"electrons_per_atom": 0.2, "centre_eV": -1.48, "lower_mark_eV": -2.9, "upper_mark_eV": -0.4}, "Mn 3d": {"electrons_per_atom": 5.4, "centre_eV": -3.13, "lower_mark_eV": -3.8, "upper_mark_eV": -1.2}, "Ru 4d": {"electrons_per_atom": 7.5, "centre_eV": -1.77, "lower_mark_eV": -3.2, "upper_mark_eV": -0.6}}, "states_at_the_fermi_level_per_eV_per_atom": 0.56, "mean_states_per_eV_per_atom_in_ranges_from_the_fermi_level": {"−1.5 to 0 eV": 1.2, "−0.3 to 0 eV": 0.59, "0 to 0.3 eV": 0.68, "0 to 1.5 eV": 0.87}, "shares_at_the_fermi_level_percent": {"Ru 4d": 40, "La 5d": 29, "Mn 3d": 11, "La 4f": 4, "the rest": 17}, "states_at_the_fermi_level_per_eV_per_atom_of_its_element": {"La 5d": 0.41, "La 4f": 0.05, "Mn 3d": 0.3, "Ru 4d": 0.57}}, "structure": {"cell": {"a": 4.176, "b": 6.015, "c": 8.665}, "sites": [["La", "4i", 0, 0, 0.2989], ["Mn", "2b", 0, 0.5, 0.5], ["Ru", "4g", 0, 0.2542, 0]], "relaxed_in": "r²SCAN", "starting_structure": "a calculated one from the Alexandria database"}, "ground_state": {"method": "r²SCAN", "program": "our DFT code", "energy_above_hull_meV_per_atom": 52, "magnetic_order": "antiferromagnetic"}, "notes_on_the_results": {"notes": ["Within 1.5 eV of the Fermi level the density of states, per eV and atom and averaged over about 0.1 eV, is highest (2.23) at the lower end of that range. Within 1.5 eV of the Fermi level it is lowest (0.56) at +0.05 eV."]}, "run_times": {"this_property": ["Our DFT code, r²SCAN single point with density of states (10 atoms, 8×8×8 k-mesh, 14×14×14 k-mesh for the density of states, spin-polarised): 3.1 min on 16 vCPUs (AMD EPYC)."]}}